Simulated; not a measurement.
{"formula": "Sr2Mg6Sn3", "space_group": "P-62m", "property": "optical response and colour of a metal", "method": {"name": "r²SCAN", "program": "dft", "known_error": "In our tests on 21 metals, its reflectance near 633 nm missed the measured one by 4 percentage points in the median, but by 19 to 28 in copper, TiN and AuAl₂, and in an earlier test by 38 in VN."}, "notes": ["The spectrum is that of independent particles, without local fields or spin–orbit coupling. The free electrons' damping isn't calculated, but taken as 0.1 eV. The transitions between bands are smeared by 0.1 eV, and their lifetimes, which would smooth peaks and dips, are left out.", "A reflectance is a flat surface's at normal incidence, and the colour is that of its mirror reflection in daylight. They and ε are means over polarisations. The film is free-standing and has that mean ε, and the sunlight is AM1.5G. The sphere is far smaller than the wavelength, and a value for a range is a mean over photon energy.", "The lowest plasmon is taken as the first energy at which ε₁ rises through zero with an ε₂ under 2, or under 5 if that zero is sharp. The strongest peak of energy loss can lie far higher. Over 8 eV ε₁ often grazes zero, so the plasmon can be many eV wide, and another zero could have counted. Its energy hasn't been tested against measurement."], "values": {"unscreened_plasma_energy_of_free_electrons_eV": 2.43, "least_unscreened_plasma_energy_over_polarisations_eV": 1.86, "polarisation_of_plasmon_and_onset": "along c", "lowest_plasmon_eV": 11.43, "interband_onset_eV": null, "reflectance_percent": {"450 nm": 59, "550 nm": 54, "633 nm": 50, "650 nm": 50}, "permittivity_at_633_nm": {"ε1": 10, "ε2": 22}, "interband_ε2": {"0.5 eV": 23, "0.75 eV": 22, "1 eV": 9.4, "1.25 eV": 14, "1.5 eV": 23, "2 eV": 23, "3 eV": 18, "5 eV": 3.4}, "colour_CIELAB": {"L*": 78, "a*": -1, "b*": -5, "C*": 5}, "sunlight_absorbed_by_an_opaque_piece_percent": 49, "daylight_through_a_10_nm_film_percent": 19, "width_of_hyperbolic_range_eV": 0.0, "absorption_of_a_small_sphere_in_water_um2_per_um3": {"400 to 700 nm": 11, "700 to 1350 nm": 4.0}, "mean_interband_ε2_from_800_to_2500_nm": 18}, "structure": {"cell": {"a": 8.683, "c": 4.75}, "sites": [["Sr", "2c", "1/3", "2/3", 0], ["Mg", "3f", 0.1978, 0, 0], ["Mg", "3g", 0.7121, 0, 0.5], ["Sn", "3g", 0.3777, 0, 0.5]], "relaxed_in": "r²SCAN", "starting_structure": "a calculated one from the Alexandria database"}, "ground_state": {"method": "r²SCAN", "program": "dft", "energy_above_hull_meV_per_atom": 51, "magnetic_order": "none"}, "notes_on_the_results": {"notes": ["The free electrons' plasma energy is 2.43 eV (1.9 across c and 3.3 along c). The plasmon is given for light polarised along c, where the crystal conducts best. That polarisation's ε₁ first rises through zero at 0.77 eV, but with an ε₂ of 13 that is too damped to count as a plasmon. The lowest zero that is sharp, or has little loss, is the plasmon at 11.43 eV.", "Up to 8 eV, the mean ε₂ of the transitions between bands has local peaks of 30 at 0.6 eV and 24 at 2.2 eV. For light polarised along c, the ε₂ of the transitions between bands is already over 1 at 0.3 eV, the lowest energy that is looked at, so no onset is given. A clear window, in which it stays under 1 just above the plasmon, is looked for only where the plasmon lies under 5 eV.", "At 633 nm, depending on the polarisation, it reflects 52% across c and 46% along c, a contrast of 6 points.", "The absorption of a small sphere of it in water has no strong, clear peak between 0.5 and 5 eV, but rises to 150 μm² per μm³ by 5 eV. The sphere's plasmon needs ε₁ near −3.5 and a small ε₂.", "From 0.3 eV, the lowest energy that is looked at, to 0.77 eV, ε₁ is negative for one polarisation and positive for another, and that is the widest of several such stretches. But to count as hyperbolic it has to be larger in size than ε₂ in both, and no such range is 0.05 eV wide. Within that stretch it comes nearest at 0.46 eV, where ε is 22 + 30i across c and −20 + 22i along c."]}, "run_times": {"this_property": ["r²SCAN single point with independent-particle optics (11 atoms, 225 k-points, 157 bands, k·p interpolation between the k-points): 2.1 min on 4 vCPUs (Intel Xeon)."]}}